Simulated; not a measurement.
{"formula": "Cu2HgSnSe3S", "space_group": "Cm", "property": "surface energy and work function", "of": {"face": "(0 0 1)", "terminations": ["half a plane of Cu, with SeS at 1.16 Å beneath it as cut", "half a plane of Cu, with 2 Se at 1.30 Å beneath it as cut"]}, "method": {"name": "r²SCAN on a slab", "program": "dft", "known_error": "In our r²SCAN tests, work functions were 0.2 eV too low on average and up to 0.7 (37 faces of 16 crystals), and five elements' mean surface energies within 21% of measurement; compounds' are untested."}, "notes": ["The surface stress is rough: in our test on one face of a metal, it went from 0.8 to 1.9 N/m with the mesh and the thickness.", "The cut leaves half of one plane on each side, and a face that ends in a whole plane can have very different values.", "The cut breaks 8.9 Cu–Se (2.43 to 2.45 Å) and 3.0 Cu–S (2.27 Å) bonds per nm², for the two new faces together.", "The slab's two sides differ, so its energy and stress are their means, and any pair of numbers is in the order of the terminations.", "The slab is bare and stoichiometric. A learned potential (PET-OMat) chose its cut and starting positions, from which r²SCAN relaxed it, with its middle held. A reconstruction may have been missed, and no other thickness was tried.", "The values leave out spin–orbit coupling.", "The remaining notes are on the crystal's structure and ground state.", "r²SCAN puts Cu's and Ag's filled d levels too high, so such a compound's gap is typically 0.6 to 1.1 eV too narrow, and can close."], "caution": "Some of these results are doubtful; see the notes after them.", "values": {"mean_surface_energy_J_per_m2": 0.29, "work_function_eV": null, "mean_tensile_surface_stress_averaged_over_directions_N_per_m": 0.0, "outer_atoms_move_out_from_slab_middle_A": [{"Cu": -1.09}, {"Cu": -1.23}]}, "structure": {"cell": {"a": 8.185, "b": 8.199, "c": 6.979, "beta": 125.59}, "sites": [["Cu", "4b", 0, 0.2354, 0], ["Hg", "2a", 0.4898, 0, 0.4815], ["Sn", "2a", 0.9987, 0, 0.4839], ["Se", "2a", 0.611, 0, 0.1987], ["Se", "4b", 0.1371, 0.2431, 0.7715], ["S", "2a", 0.0982, 0, 0.2107]], "relaxed_in": "r²SCAN", "starting_structure": "a calculated one from the Open Quantum Materials Database", "slab": {"atoms": 24, "thickness_A": 17.0, "surface_cell": {"a": 5.79, "b": 5.79, "gamma": 89.9}}}, "ground_state": {"method": "r²SCAN", "program": "dft", "energy_above_hull_meV_per_atom": 11, "magnetic_order": "none"}, "notes_on_the_results": {"notes": ["The crystal has next to no gap, but the slab has one of 0.28 eV, and its Fermi level is taken at the middle of that. So its levels are unreliable, and aren't given as values.", "Relaxing moves Cu atoms by up to 1.2 Å, so the values are of a face that has rearranged, and may no longer end as it was cut.", "The atoms of so soft a crystal can stay where the learned potential left them, with forces under the limit, so the outer atoms' moves are unsure."]}, "run_times": {"this_property": ["The learned potential PET-OMat, first guess at the structure, which DFT may not use (8 atoms): 6 s on 4 vCPUs (AMD EPYC).", "The learned potential PET-OMat, screening and relaxations of candidate slabs, 3 runs (at most 112 atoms): from 41 s (1 face) to 4.0 min (13 faces) on 16 vCPUs (Intel Xeon), summing to 5.5 min.", "r²SCAN relaxation in a fixed cell, 6 runs (cell with vacuum): from 2.3 min (24 atoms, 49 k-points, 6 steps) to 4.7 min (48 atoms, 24 k-points, 6 steps) on 16 vCPUs (AMD EPYC), summing to 21 min.", "r²SCAN single point, 12 runs: from 42 s (8 atoms, 1,200 k-points) to 5.3 min (48 atoms, 50 k-points, cell with vacuum) on 16 vCPUs (AMD EPYC), summing to 29 min.", "r²SCAN single point with band energies, 3 runs (cell with vacuum): from 2.9 min (24 atoms, 100 k-points, bands at 38 k-points) to 4.7 min (48 atoms, 48 k-points, bands at 17 k-points) on 16 vCPUs (AMD EPYC), summing to 12 min.", "Together these used 18 vCPU-hours.", "These runs were for 6 cuts of its faces together."]}}